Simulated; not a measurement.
{"title": "On fluorinated α-Al₂O₃(0001), with 10.2 F per nm², one Al atom takes 2 PEt₃", "sort": "ligand addition", "process": "A model of a step in thermal atomic layer etching. Materials and reagents are varied systematically, so this pair needn't be a known or workable etch.", "surface": "fluorinated α-Al₂O₃(0001), with 10.2 F per nm². The reacting atom is one of the top Al atoms, chosen for its bonds to F. As prepared it has 2 O and 2 F as neighbours, of which 1 F is terminal. But the starting surface here is a rebuilt form that a search found, 0.97 eV below the prepared one in r²SCAN+rVV10, in which the Al atom has moved 5.5 Å and has 3 F and 3 O as neighbours.", "notation": "Each energy is that of its equation's right side less the left, so it's negative where energy is released. What isn't in square brackets is a gas. PEt₃ is triethylphosphine.", "series": [{"series": "On fluorides and fluorinated surfaces, a metal atom takes 2 PEt₃", "what_changes": "the surface", "here": "fluorinated α-Al₂O₃(0001), with 10.2 F per nm²"}, {"series": "On fluorinated α-Al₂O₃(0001), with 10.2 F per nm², one Al atom takes 2 of a neutral base", "what_changes": "the ligand", "here": "PEt₃"}, {"series": "On fluorinated α-Al₂O₃(0001), with 10.2 F per nm², one Al atom takes one PEt₃ after another", "what_changes": "their number", "here": 2}], "method": {"slab": "The slab was cut from the bulk crystal, with 4 Al–O₃–Al layers, of which the lowest is held. Some of the top layer's O were each exchanged for two F, at places that were sought with the learned potential PET-MAD and ranked in r²SCAN+rVV10. Its back has the same ending, which is held too. For this record DFT relaxed all but the 42 held atoms of the slab's 154 (Al₅₆O₇₀F₂₈), in a periodic cell of 12.58 by 12.58 Å at 120° (1.37 nm²) that is 30 Å high.", "dft": "Plane-wave PAW DFT in our DFT code, with a cutoff of 570 eV (around which the plane waves fade out), the Γ point alone, Gaussian smearing of 0.02 eV and a dipole correction. Each gas is one molecule in a box, at the same cutoff. Structures were converged on r²SCAN+rVV10's own forces, to 0.03 eV/Å unless a doubt says otherwise, by our optimiser, in which a learned potential only chooses the next point. Each energy is then a single point with a search for lower electronic states, magnetic ones included. The values in HSE06-D3(BJ), rev-vdW-DF2, RPBE and ωB97M-V are such single points on r²SCAN+rVV10's structures, and not those methods' own minima or saddles. RPBE has no dispersion term, so can put a state that dispersion binds, as it does a large adsorbed molecule, far too high.", "search": "Each changed surface was searched with the potential PET-MAD-S 1.6, learned from r²SCAN without spin, with D3(BJ) added, in 528 to 672 relaxations from random starts, short hot dynamics, ligands placed anew and hops of anions. Only forms in which every ligand is whole and bonded to the reacting atom, and no other metal atom has moved by over 1.6 Å, were counted. Those counts include a deeper search, from new starts and with more moves of anions, for the starting surface, the surface with 1 PEt₃ on its Al atom and the surface without its Al atom and 3 F. The prepared surface stays the start unless DFT puts another form over 0.1 eV lower. A further search began from a form of the state before that DFT had relaxed. The vacancy was also searched without the limit on moves, which found nothing over 0.1 eV below the given form. More starts were then made from these states' forms and their relatives' (with other ligands, or more or fewer, on this slab or a like one), and most were first relaxed and ranked with a second learned potential. Such a start led DFT to the given form of [the starting surface] and [the surface without its Al atom and 3 F]. This record's counts and times leave out that ranking, and the starts that weren't kept. Molecules' shapes and spins were searched with the learned potential OrbMol-v2. DFT relaxed the lowest one or few of each, and its own lowest is given. A lower form may exist."}, "known_errors": ["This sort of step hasn't been checked against measurements on surfaces.", "A search with twice the effort and another seed led DFT to a form of one of the changed surfaces over 0.1 eV lower in 11 of 46 repeated cases (by up to 1.33 eV). Those repeats were made without any deeper search. On halides, slabs with 1.5 to 2.1 times the atoms changed 12 cases' energies by 0.076 eV on average (2.1% of their mean size), and by at most 0.22. VASP, on the same structures and where it found the same total moments, changed 26 cases' energies by 0.035 eV on average (1.3% of their mean size), and by at most 0.18. A finer k-mesh changed 24 cases' energies by 0.007 eV on average (0.2% of their mean size), and by at most 0.08.", "With two or more ligands on the atom, one search alone can miss a far lower form. ", "Molecules and crystals passed our check of the changes between like cases, against measured or tabulated enthalpies, which include the vibrations that these energies lack. r²SCAN+rVV10's mean errors, with their shares of the enthalpies' mean size, were 0.17 eV (5%) for 19 sublimations of halides, 0.10 eV (9%) for 13 gaseous dimers and adducts, 0.31 eV (33%) for 9 gas reactions that each exchange two to four F for Cl (half of it from InF₃ alone) and 0.33 eV (35%) for 4 reactions that form gaseous acetylacetonates. In the first two groups its values mostly lie above the enthalpies. On r²SCAN+rVV10's structures the four shares were 4, 8, 50 and 52% in HSE06-D3(BJ); 11, 10, 39 and 46% in rev-vdW-DF2; 43, 42, 41 and 53% in RPBE; 4, 5, 35 and 24% in ωB97M-V.", "Energies are electronic ones, extrapolated to no smearing, with no zero-point, thermal or entropy terms and no spin–orbit coupling. They hold for this slab and coverage, and the slab's size wasn't varied for this case.", "These are differences between minima. No barrier was calculated, nor any decomposition of the ligands, and each gas is the one written molecule, though some would condense or form larger ones."], "values": [{"quantity": "energy for the atom to leave as its plain halide", "definition": "[the starting surface] → [the surface without its Al atom and 3 F] + AlF₃", "eV": {"r²SCAN+rVV10": 4.46, "HSE06-D3(BJ)": 4.29, "rev-vdW-DF2": 3.89, "RPBE": 2.86, "ωB97M-V": 4.3}, "agreement": "The 4 methods with dispersion agree on the sign, and span 0.57 eV, or 13% of r²SCAN+rVV10's value. RPBE, without dispersion, has the same sign as r²SCAN+rVV10."}, {"quantity": "energy of the whole removal from this site", "definition": "[the starting surface] + 2 PEt₃ → [the surface without its Al atom and 3 F] + AlF₃(PEt₃)₂", "eV": {"r²SCAN+rVV10": 1.98, "HSE06-D3(BJ)": 1.86, "rev-vdW-DF2": 1.71, "RPBE": 1.32, "ωB97M-V": 2.03}, "agreement": "The 4 methods with dispersion agree on the sign, and span 0.32 eV, or 16% of r²SCAN+rVV10's value. RPBE, without dispersion, has the same sign as r²SCAN+rVV10."}], "notes": ["In 144 relaxations, from the site as it was prepared, the potential found no minimum for the Al atom with 2 PEt₃ on it, or for a state on the way to it. Most often a ligand was no longer bonded to the reacting atom. So the values that need it aren't given.", "With 1 PEt₃, 1 of the surface's own F has gone to a new site, and that state's energy includes this, on which the methods can differ much."], "states": {"about": "All of these are r²SCAN+rVV10's, unless a key names another method. An atom's number is its place in the cell, and a bonded neighbour is any atom within about 1.3 times the sum of the covalent radii. A slab's gap and edges are those of the whole thin slab at its k-points, surface states and underside included, so they aren't the material's own. Where a molecule has no bound empty level, its LUMO is a state of its box. The dipole is the whole cell's, and is positive where its positive end is on top. Numbers differ from state to state. Positions are those of the reacting atom, its ligands and their bonded neighbours, or of the atoms around a vacancy, with the vacuum along +z.", "each": [{"state": "the starting surface", "formula": "Al₅₆O₇₀F₂₈", "other_starts_relaxed_by_dft_lie_higher_by_eV": [0.2, 0.27, 0.4, 0.97], "bonded_neighbours_Å": {"Al144": "F136 1.73, F149 1.85, F150 1.91, O127 1.89, O125 1.92, O121 1.93"}, "bonds_that_tie_it_to_the_surface_Å": {"Al144": [1.73, 1.85, 1.89, 1.91, 1.92, 1.93]}, "bader_charges_e": {"Al144": 2.62}, "gap_eV": {"r²SCAN+rVV10": 5.84, "HSE06-D3(BJ)": 6.89}, "band_edges_from_the_vacuum_eV": {"r²SCAN+rVV10": {"highest_filled": -8.89, "lowest_empty": -3.05}, "HSE06-D3(BJ)": {"highest_filled": -9.8, "lowest_empty": -2.9}}, "dipole_e_Å": 0.89, "positions_Å": "O121 10.51 3.51 14.92; O125 9.64 1.13 14.73; O127 12.09 1.51 14.76; F136 9.49 2.67 16.96; Al144 10.77 1.96 16.04; F149 10.54 0.27 16.77; F150 12.40 2.51 16.88"}, {"state": "the surface with 1 PEt₃ on its Al atom", "formula": "Al₅₆PC₆H₁₅O₇₀F₂₈", "other_starts_relaxed_by_dft_lie_higher_by_eV": [0.12, 1.29, 1.33, 1.43, 1.51], "bonded_neighbours_Å": {"Al144": "F136 1.79, F152 1.95, O127 1.86, O121 1.94, O125 2.01, P155 2.49"}, "bonds_that_tie_it_to_the_surface_Å": {"Al144": [1.79, 1.86, 1.94, 1.95, 2.01]}, "ligands'_bonds_to_metal_atoms_Å": ["PEt₃: P155–Al144 2.49"], "rise_from_its_starting_place_Å": 0.09, "bader_charges_e": {"Al144": 2.55, "P155": 1.33, "sum over the ligands": 0.15}, "gap_eV": {"r²SCAN+rVV10": 6.0, "HSE06-D3(BJ)": 6.74}, "dipole_e_Å": 1.8}, {"state": "PEt₃", "formula": "PC₆H₁₅", "other_starts_relaxed_by_dft_lie_higher_by_eV": [0.1], "bader_charges_e": {"P1": 1.51}}, {"state": "the surface without its Al atom and 3 F", "formula": "Al₅₅O₇₀F₂₅", "other_starts_relaxed_by_dft_lie_higher_by_eV": [0.55, 0.56, 0.66, 0.76, 0.76, 0.93], "bonded_neighbours_Å": {"O125": "Al143 1.69, Al119 1.81, Al106 1.92", "O127": "Al144 1.74, Al113 1.78, Al106 1.87", "O121": "Al141 1.74, Al117 1.78, Al106 1.86", "Al141": "F147 1.64, F134 1.88, O133 1.74, O121 1.74", "Al143": "O125 1.69, O120 1.70, O129 1.71", "F148": "Al144 1.64", "Al119": "O133 1.77, O125 1.81, O88 1.90, O101 1.94, O98 2.00, F136 1.81", "F136": "Al119 1.81, Al110 1.83"}, "gap_eV": {"r²SCAN+rVV10": 5.66, "HSE06-D3(BJ)": 6.65}, "dipole_e_Å": 0.97, "positions_Å": "Al119 8.04 1.61 13.92; O121 10.47 3.60 14.77; O125 9.54 1.13 14.81; O127 12.18 1.55 14.78; F136 6.96 0.37 14.67; Al141 8.96 3.99 15.53; Al143 9.84 -0.53 15.00; F148 13.44 2.67 17.14"}, {"state": "AlF₃(PEt₃)₂", "formula": "AlP₂C₁₂H₃₀F₃", "other_starts_relaxed_by_dft_lie_higher_by_eV": [0.08], "bonded_neighbours_Å": {"Al1": "F4 1.70, F3 1.70, F2 1.70, P27 2.51, P5 2.52"}, "bader_charges_e": {"Al1": 2.56, "F2": -0.9, "F3": -0.9, "F4": -0.9, "P5": 1.52, "P27": 1.53}, "homo_lumo_gap_eV": {"r²SCAN+rVV10": 5.54, "HSE06-D3(BJ)": 5.86}, "positions_Å": "Al1 10.13 10.79 9.77; F2 10.65 10.24 8.25; F3 8.77 11.80 9.87; F4 10.97 10.32 11.16; P5 11.61 12.80 9.45; C6 11.19 14.28 10.45; C7 10.62 13.94 11.83; C8 11.57 13.41 7.72; C9 10.15 13.56 7.18; C10 13.40 12.53 9.72; C11 13.76 12.24 11.17; H12 12.08 14.92 10.53; H13 10.45 14.85 9.88; H14 11.31 13.33 12.41; H15 9.70 13.37 11.72; H16 10.40 14.84 12.39; H17 12.12 14.35 7.66; H18 12.11 12.66 7.13; H19 10.16 13.94 6.16; H20 9.56 14.25 7.78; H21 9.63 12.60 7.18; H22 13.95 13.40 9.34; H23 13.67 11.68 9.09; H24 14.82 11.98 11.26; H25 13.17 11.42 11.57; H26 13.58 13.12 11.80; P27 8.66 8.76 9.94; C28 9.42 7.30 9.16; C29 10.73 6.91 9.83; C30 8.26 8.24 11.65; C31 7.49 6.93 11.81; C32 7.03 8.93 9.11; C33 7.17 9.51 7.70; H34 9.61 7.59 8.12; H35 8.71 6.46 9.14; H36 11.22 6.09 9.29; H37 11.42 7.75 9.86; H38 10.58 6.58 10.86; H39 9.21 8.21 12.19; H40 7.70 9.08 12.09; H41 6.52 6.97 11.30; H42 7.29 6.73 12.86; H43 8.05 6.09 11.41; H44 6.52 7.96 9.09; H45 6.44 9.60 9.73; H46 7.64 10.49 7.74; H47 7.78 8.87 7.06; H48 6.19 9.61 7.24"}, {"state": "AlF₃", "formula": "AlF₃", "bonded_neighbours_Å": {"Al1": "F4 1.63, F3 1.63, F2 1.63"}, "bader_charges_e": {"Al1": 2.6, "F4": -0.87}}]}, "run_times": ["r²SCAN+rVV10 relaxation in our DFT code, with the learned potential PET-MAD choosing the steps, 27 runs (150 to 176 atoms): 47 to 509 s each on 16 vCPUs (AMD EPYC, AMD EPYC 9755, Intel Xeon, Intel Xeon 6975P-C).", "r²SCAN+rVV10 single point in our DFT code, with a search for lower electronic states, 26 runs (150 to 176 atoms): 54 to 271 s each on 16 vCPUs (AMD EPYC, AMD EPYC 9755, Intel Xeon, Intel Xeon 6975P-C).", "search for low forms with the learned potential PET-MAD and D3(BJ), 10 runs (150 to 176 atoms): 1,236 to 7,473 s each on 16 vCPUs (AMD EPYC, Intel Xeon).", "search for low forms with the learned potential PET-MAD and D3(BJ), 2 runs (154 atoms): 2,964 to 3,187 s each on 32 vCPUs (AMD EPYC, Intel Xeon).", "rev-vdW-DF2 single point in our DFT code, with a search for lower electronic states, 4 runs (150 to 176 atoms): 95 to 135 s each on 16 vCPUs (AMD EPYC 9755, Intel Xeon).", "RPBE single point in our DFT code, with a search for lower electronic states, 4 runs (150 to 176 atoms): 62 to 79 s each on 16 vCPUs (AMD EPYC 9755, Intel Xeon).", "HSE06-D3(BJ) single point in our DFT code, with a search for lower electronic states, 4 runs (150 to 176 atoms): 13 to 21 s each on one H100.", "ωB97M-V single point in our DFT code, with a search for lower electronic states, 4 runs (150 to 176 atoms): 32 to 36 s each on one H100.", "search for a molecule's low forms with the learned potential OrbMol-v2, 3 runs (4 to 48 atoms): 21 to 375 s each on 8 vCPUs (AMD EPYC, Intel Xeon).", "r²SCAN+rVV10 relaxation of a molecule in our DFT code, with the learned potential OrbMol-v2 choosing the steps, 5 runs (4 to 48 atoms): 13 to 121 s each on 16 vCPUs (AMD EPYC).", "r²SCAN+rVV10 single point of a molecule in our DFT code, with a search for lower electronic states, 3 runs (4 to 22 atoms): 29 to 63 s each on 8 vCPUs (AMD EPYC).", "rev-vdW-DF2 single point of a molecule in our DFT code, with a search for lower electronic states, 2 runs (4 to 22 atoms): 18 to 40 s each on 8 vCPUs (AMD EPYC).", "RPBE single point of a molecule in our DFT code, with a search for lower electronic states, 2 runs (4 to 22 atoms): 10 to 18 s each on 8 vCPUs (AMD EPYC).", "HSE06-D3(BJ) single point of a molecule in our DFT code, with a search for lower electronic states (22 atoms): 15 s on one H200.", "ωB97M-V single point of a molecule in our DFT code, with a search for lower electronic states (22 atoms): 21 s on one H200.", "r²SCAN+rVV10 single point of a molecule in our DFT code, with a search for lower electronic states, 2 runs (48 atoms): 52 to 158 s each on 16 vCPUs (AMD EPYC, Intel Xeon).", "rev-vdW-DF2 single point of a molecule in our DFT code, with a search for lower electronic states (48 atoms): 64 s on 16 vCPUs (AMD EPYC).", "RPBE single point of a molecule in our DFT code, with a search for lower electronic states (48 atoms): 69 s on 16 vCPUs (Intel Xeon).", "HSE06-D3(BJ) single point of a molecule in our DFT code, with a search for lower electronic states (48 atoms): 15 s on one H100.", "ωB97M-V single point of a molecule in our DFT code, with a search for lower electronic states (48 atoms): 28 s on one H100.", "HSE06-D3(BJ) single point of a molecule in our DFT code, with a search for lower electronic states (4 atoms): 20 s on 8 vCPUs (AMD EPYC).", "ωB97M-V single point of a molecule in our DFT code, with a search for lower electronic states (4 atoms): 63 s on 8 vCPUs (AMD EPYC)."]}